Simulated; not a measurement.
{"formula": "Ti7NbN8", "space_group": "Fm-3m", "property": "pair of antisites", "of": {"defect": "Nb and Ti on each other's sites", "charge": 0}, "method": {"name": "r²SCAN supercell, relaxed in a fixed cell", "program": "dft", "known_error": "It wasn't checked against measurement; in seven tests a larger cell changed it by up to 0.34 eV, and may change it by more where the two atoms aren't neighbours or leave their sites."}, "notes": ["Two nearby atoms of unlike elements, from among Nb and Ti, were exchanged in a supercell of 96 atoms that repeats every 10.4 Å, and all atoms were relaxed in the fixed cell.", "An element's sites are numbered in the order in which the structure lists them."], "structure": {"cell": {"a": 8.515}, "sites": [["Ti", "4a", 0, 0, 0], ["Ti", "24d", 0, 0.25, 0.25], ["Nb", "4b", 0.5, 0.5, 0.5], ["N", "8c", 0.25, 0.25, 0.25], ["N", "24e", 0.2461, 0, 0]], "relaxed_in": "r²SCAN", "starting_structure": "an ordered model of a disordered alloy, made by putting other elements into a structure from the Materials Project or the Crystallography Open Database and relaxing it with the learned potential PET-OMat"}, "values": {"energy_to_exchange_two_nearby_atoms_eV": -0.06}, "ground_state": {"method": "r²SCAN", "program": "dft", "energy_above_hull_meV_per_atom": 27, "magnetic_order": "none"}, "notes_on_the_results": {"notes": ["The cheapest pair is Nb–Ti2 (3.01 Å), whose exchange takes −0.06 eV. Since that is below zero, the crystal is lower with some atoms exchanged than in this order.", "The mean distance to the atoms that were nearest to each site goes from 2.16 to 2.12 Å with Ti on Nb's site (6 N) and from 2.13 to 2.18 Å with Nb on Ti2's site (6 N).", "A learned potential (PET-OMat) gave DFT its first guesses, and found no other low minimum by pushing the atoms around this pair, leaving aside any in which it goes back. Also relaxed: Nb–Ti1 (4.26 Å), 0.12 eV higher."]}, "run_times": {"this_property": ["The learned potential PET-OMat, relaxations of a supercell with an antisite pair (96 atoms, 2 defect positions): 26 s on 16 vCPUs (AMD EPYC).", "r²SCAN relaxation in a fixed cell, 3 runs (96 atoms, 3×3×3 k-mesh, 4 steps): 78 s to 2.7 min each on 16 vCPUs (AMD EPYC), summing to 5.7 min.", "r²SCAN single point, 6 runs (96 atoms): from 2.3 min (3×3×3 k-mesh, spin-polarised) to 7.2 min (180 k-points) on 16 vCPUs (AMD EPYC), summing to 23 min.", "r²SCAN single point, 2 runs (16 atoms): 14 s (162 k-points) and 63 s (1,080 k-points) on 4 vCPUs (AMD EPYC).", "Together these used 7.8 vCPU-hours.", "Its runs, timed or not, include those on the perfect crystal."]}}